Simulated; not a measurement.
{"formula": "W2Ru5Ir", "space_group": "I4/mmm", "property": "plasma frequency and Fermi velocity", "method": {"name": "r²SCAN", "program": "The DFT code and BoltzTraP2 26.3.1", "known_error": "In our tests on 28 metals, its plasma frequencies missed the measured ones by 13% in the median and were mostly too high, most of all in the magnets Fe and FeSn, at 1.7 and 2.6 times the measured."}, "notes": ["BoltzTraP2 interpolated the bands from 405 irreducible k-points. The sums over the Fermi surface are at 300 K, without spin–orbit coupling. The plasma frequency is Drude's, unscreened. All electrons are taken to have one mean free path λ, which isn't calculated. Correlations that make electrons heavier are left out."], "caution": "The crystal's structure or ground state is in some doubt; see the notes after the results.", "values": {"plasma_frequency_eV": 6.67, "rms_fermi_velocity_1e5_m_per_s": 6.02, "resistivity_times_mean_free_path_1e-16_ohm_m2": 7.07, "lowest_plasma_frequency_eV": 6.66, "highest_plasma_frequency_eV": 6.68, "resistivity_times_mean_free_path_along_best_axis_1e-16_ohm_m2": 7.07, "resistivity_times_mean_free_path_along_worst_axis_1e-16_ohm_m2": 7.08}, "structure": {"cell": {"a": 5.431, "c": 7.667}, "sites": [["W", "4c", 0, 0.5, 0], ["Ru", "2a", 0, 0, 0], ["Ru", "8f", 0.25, 0.25, 0.25], ["Ir", "2b", 0, 0, 0.5]], "relaxed_in": "r²SCAN", "starting_structure": "a calculated one from the Alexandria database"}, "ground_state": {"method": "r²SCAN", "program": "dft", "energy_above_hull_meV_per_atom": 50, "magnetic_order": "none"}, "notes_on_the_results": {"notes": ["The plasma frequency is 6.68 eV in the ab plane and 6.66 along c, with a root mean square of 6.67. On their own k-mesh, these sums have 0.66 states per eV and atom at the Fermi level.", "The resistivity times λ is 7.07 × 10⁻¹⁶ Ω m² in the ab plane and 7.08 along c, with a harmonic mean of 7.07.", "The remaining notes are on the crystal's structure and ground state.", "Another structure of this formula, one from OQMD in space group Amm2, lies 50 meV per atom below the crystal."]}, "run_times": {"this_property": ["r²SCAN single point with band energies, 2 runs (8 atoms, 384 k-points): 9 s (bands at 75 k-points) and 13 s (bands at 163 k-points) on 4 vCPUs (AMD EPYC).", "r²SCAN single point with band energies, 3 runs (8 atoms, 384 k-points): from 10 s (bands at 405 k-points) to 26 s (bands at 320 k-points) on 16 vCPUs, summing to 47 s.", "BoltzTraP2, band interpolation and Boltzmann transport, 3 runs (8 atoms, 12 bands): from 19 s (75 irreducible k-points) to 22 s (405 irreducible k-points) on 4 vCPUs (Intel Xeon), summing to 62 s.", "Together these used 18 vCPU-minutes."]}}